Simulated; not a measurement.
{"formula": "Ag6Sn", "space_group": "R-3m", "property": "relaxed structure and formation energy", "method": {"name": "r²SCAN", "program": "dft", "known_error": "On alloys and other crystals with few anions or none in our tests, it missed measured formation enthalpies by 0.05 eV per atom and volumes by 1.5% on average. Its competing phases and elements may have used any of our builds. Put on one zero, their energies agreed within 0.13 meV per atom in nine of ten, but about one magnetic run in fifty ended in another state."}, "notes": ["A learned potential took the relaxation's first steps, and DFT finished it. No distortion of lower symmetry was looked for, except any that an order of spins or orbitals brings, so the crystal may be unstable against one.", "The values with spin–orbit coupling rest on a further run, with no atom moved. All the others leave it out.", "The hull is built from a list of measured and predicted phases of these elements, in the same method. Most of those were relaxed by a learned potential and then loosely by DFT, which in a few left the potential's cell as it was.", "In our tests the cohesive energies of 22 transition metals missed by 0.4 eV per atom on average, and a compound carries its elements' errors in proportion.", "The states at the Fermi level are averaged over about 0.1 eV.", "A label such as Ag1 counts that element's sites, in the structure's order.", "The formation energy is relative to fcc Ag and grey Sn.", "Our list of phases has no other structure of this formula, so none was compared.", "r²SCAN puts grey tin, the reference for Sn, about 0.1 eV per atom too far below white tin, the metal (against the real difference in Mehl et al., arXiv:2010.07168). So a metal's formation energy can be about 0.1 eV too high for each Sn atom, as our fit to measured intermetallics also finds, with a wide scatter. That changes its energy above the hull only where elemental Sn is a competing phase."], "caution": "Some of these results are doubtful; see the notes after them.", "structure": {"cell": {"a": 4.687, "c": 20.115}, "sites": [["Ag", "6c", 0, 0, 0.1443], ["Ag", "6c", 0, 0, 0.285], ["Ag", "6c", 0, 0, 0.4308], ["Sn", "3a", 0, 0, 0]], "relaxed_in": "r²SCAN", "before_relaxation": {"source": "a calculated one from the Alexandria database", "space_group": "R-3m", "cell": {"a": 4.735, "c": 20.379}, "sites": [["Ag", "6c", 0, 0, 0.1443], ["Ag", "6c", 0, 0, 0.2852], ["Ag", "6c", 0, 0, 0.4306], ["Sn", "3a", 0, 0, 0]]}}, "values": {"formation_energy_eV_per_atom": 0.037, "energy_above_hull_meV_per_atom": 37, "cohesive_energy_eV_per_atom": 2.89, "band_gap_eV": 0.0, "states_at_fermi_level_per_eV_per_atom": 0.25, "unenhanced_sommerfeld_coefficient_mJ_per_K2_per_mol_of_atoms": 0.6, "density_g_per_cm3": 9.97, "volume_Å3_per_atom": 18.22, "magnetic_order": "none", "formation_energy_with_spin_orbit_eV_per_atom": 0.039, "band_gap_with_spin_orbit_eV": 0.0, "states_at_fermi_level_with_spin_orbit_per_eV_per_atom": 0.26, "dimensions_of_bonding": 3, "is_polar": false, "nearest_neighbours_Å": {"Ag–Ag": 2.79, "Ag–Sn": 2.88}, "neighbours": {"Ag1": "13 Ag (7 at 2.83 to 2.87 and 6 at 3.27 to 3.32 Å) and 1 Sn at 2.90 Å", "Ag2": "11 Ag (5 at 2.83 to 2.93 and 6 at 3.32 to 3.33 Å) and 3 Sn at 2.88 Å", "Ag3": "11 Ag at 2.79 to 3.27 Å and 3 Sn at 3.34 Å", "Sn": "14 Ag (6 at 2.88, 2 at 2.90 and 6 at 3.34 Å)"}, "lowest_mixture_of_other_formulas": [{"formula": "Ag", "share_of_atoms": 0.857}, {"formula": "Sn", "share_of_atoms": 0.143}], "energy_above_that_mixture_meV_per_atom": 37}, "notes_on_the_results": {"notes": ["In a separate calculation of its elastic constants at 0 K, a strain lowered the structure's energy, so it came out mechanically unstable. These values are for it undistorted.", "The relaxed crystal is itself among the listed phases, one from Alexandria.", "No lower state came from starting with parallel spins."]}, "run_times": {"relaxation_and_ground_state": ["The learned potential PET-MAD, first guess at the structure, which DFT may not use (7 atoms): 13 s on 4 vCPUs (Intel Xeon).", "r²SCAN single point, 5 runs (7 atoms): from 5 s (256 k-points, light settings) to 13 s (864 k-points) on 4 vCPUs, summing to 39 s.", "r²SCAN relaxation, 2 runs (7 atoms): 13 s (864 k-points, 4 steps) and 16 s (320 k-points, 5 steps) on 4 vCPUs.", "r²SCAN single point with band energies (7 atoms, 392 k-points, bands at 168 k-points): 27 s on 4 vCPUs (Intel Xeon Platinum 8488C).", "r²SCAN single point with density of states (7 atoms, 196 k-points, 1,568-point k-mesh for the density of states): 15 s on 4 vCPUs (Intel Xeon 6975P-C).", "r²SCAN+SOC single point with density of states (7 atoms, 196 k-points, 1,568-point k-mesh for the density of states): 74 s on 4 vCPUs (Intel Xeon Platinum 8488C).", "Together these used 13 vCPU-minutes."]}}